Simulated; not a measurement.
{"formula": "Ba2Sr2La2Cu6O13", "space_group": "Fmm2", "property": "effective masses", "method": {"name": "r²SCAN without spin–orbit coupling or phonons, as the bare bands' conductivity masses, averaged over each edge's carriers at 300 K", "program": "The DFT code and BoltzTraP2 26.3.1", "known_error": "We have no test on magnets, whose masses depend strongly on the functional."}, "notes": ["A carrier's mass is the harmonic mean over directions.", "The distance to the next band is the least at one k-point, among the states within 0.1 eV of the edge.", "The moments are held in their order, which a real crystal may have lost at 300 K. Another order, even of nearly the same energy, can halve or double a heavy mass.", "The calculated cell is nearly 2 copies of a smaller one. That folds the bands, so the next band can be the same one, brought from another wavevector.", "The remaining notes are on the crystal's structure and ground state.", "r²SCAN binds monovalent Cu in oxides too weakly against divalent Cu and the metal, by about 0.1 eV for each Cu atom in our test against measurement. So it makes Cu₂O unstable against CuO and Cu, though the real one is stable.", "r²SCAN can choose the wrong magnetic order, or give one to a crystal that really has none."], "caution": "Some of these results are doubtful; see the notes after them.", "structure": {"cell": {"a": 7.706, "b": 7.861, "c": 23.43}, "sites": [["Ba", "8d", 0.2443, 0, 0], ["Sr", "8d", 0.2462, 0, 0.1889], ["La", "8d", 0.2503, 0, 0.8407], ["Cu", "8c", 0, 0.238, 0.0954], ["Cu", "8c", 0, 0.249, 0.4167], ["Cu", "8c", 0, 0.2484, 0.7638], ["O", "4a", 0, 0, 0.1047], ["O", "4a", 0, 0, 0.2689], ["O", "4a", 0, 0, 0.4083], ["O", "4a", 0, 0, 0.7749], ["O", "4a", 0, 0, 0.9099], ["O", "8b", 0.25, 0.25, 0.2722], ["O", "8b", 0.25, 0.25, 0.4081], ["O", "8c", 0, 0.2138, 0.6702], ["O", "8c", 0, 0.2358, 0.5186]], "relaxed_in": "r²SCAN", "starting_structure": "a calculated one from the Materials Project"}, "values": {"electron_mass_mₑ": 1.0, "electron_masses_by_direction_mₑ": {"along a": 0.6, "along b": 0.77, "along c": 21}, "electron_density_of_states_mass_mₑ": 1.4, "effective_density_of_conduction_states_at_300_K_per_cm3": 4e+19, "distance_to_the_next_conduction_band_of_its_spin_eV": 0.11, "hole_mass_mₑ": 0.96, "hole_masses_by_direction_mₑ": {"along a": 0.56, "along b": 0.77, "along c": 28}, "hole_density_of_states_mass_mₑ": 2.7, "effective_density_of_valence_states_at_300_K_per_cm3": 1.1e+20, "distance_to_the_next_valence_band_of_its_spin_eV": 0.07}, "ground_state": {"method": "r²SCAN", "program": "dft", "energy_above_hull_meV_per_atom": 25, "magnetic_order": "antiferromagnetic"}, "notes_on_the_results": {"notes": ["The gap of these bands, 0.33 eV, is well under HSE06's, 2.42, but HSE06 can overstate the gaps of such compounds, so either may be the nearer.", "The remaining notes are on the crystal's structure and ground state.", "Without a U, the gap in r²SCAN of a compound with moments on an open d shell can be several times too narrow."]}, "run_times": {"this_property": ["r²SCAN single point with band energies, 7 runs (25 atoms, 100 k-points, spin-polarised): from 45 s (bands at 1 k-point) to 4.2 min (bands at 320 k-points) on 16 vCPUs, summing to 20 min.", "BoltzTraP2, band interpolation and Boltzmann transport (25 atoms, 16 bands, 809 irreducible k-points): 28 s on 4 vCPUs (Intel Xeon).", "Together these used 5.4 vCPU-hours."]}}